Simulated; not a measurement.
{"formula": "AgPd(IO3)3", "space_group": "P-1", "property": "band gap", "method": {"name": "HSE06, without phonons or spin–orbit coupling, but for the values that name the coupling", "program": "dft", "known_error": "We have no test on such crystals, and in our tests on nine compounds of Pd, Pt or Ir without moments, none an oxide, fluoride or chloride, HSE06 missed the measured gap by 0.3 eV on average, either way."}, "notes": ["If this gap lies between the filled and the empty d levels of Pd, excitations within that shell can absorb light far below it.", "The change that spin–orbit coupling makes to the gap is from HSE06 made self-consistent with it.", "Coordinates of k are in the reciprocal axes of the conventional cell."], "values": {"band_gap_eV": 3.31, "gap_type": "indirect", "valence_top_at": "zone-boundary point k = (0, 0.5, 0)", "conduction_bottom_at": "zone-boundary point k = (0.5, 0, 0)", "least_direct_gap_eV": 3.37, "least_direct_gap_at": "zone-boundary point k = (0.5, 0, 0)", "band_gap_with_spin_orbit_eV": 3.26, "least_direct_gap_with_spin_orbit_eV": 3.31}, "structure": {"cell": {"a": 7.385, "b": 8.078, "c": 8.519, "alpha": 63.18, "beta": 76.7, "gamma": 82.74}, "sites": [["Ag", "2i", 0.3085, 0.164, 0.1635], ["Pd", "1a", 0, 0, 0], ["Pd", "1b", 0, 0, 0.5], ["I", "2i", 0.2588, 0.6448, 0.7632], ["I", "2i", 0.2815, 0.2054, 0.5992], ["I", "2i", 0.3045, 0.7114, 0.2145], ["O", "2i", 0.0817, 0.2222, 0.7703], ["O", "2i", 0.107, 0.861, 0.7236], ["O", "2i", 0.137, 0.2272, 0.438], ["O", "2i", 0.2198, 0.56, 0.0018], ["O", "2i", 0.2724, 0.9329, 0.014], ["O", "2i", 0.3253, 0.4466, 0.5065], ["O", "2i", 0.3319, 0.828, 0.3469], ["O", "2i", 0.4512, 0.3282, 0.8649], ["O", "2i", 0.4781, 0.764, 0.6874]], "relaxed_in": "r²SCAN", "starting_structure": "a measured one from the Crystallography Open Database"}, "ground_state": {"method": "r²SCAN", "program": "dft", "energy_above_hull_meV_per_atom": 6, "band_gap_eV": 1.87, "band_gap_with_spin_orbit_eV": 1.81, "magnetic_order": "none"}, "run_times": {"this_property": ["HSE06 single point with band energies (28 atoms, 3×3×3 k-mesh, bands at 8 k-points): 1.9 min on 32 vCPUs (Intel Xeon).", "HSE06 single point with band energies (28 atoms, 8 k-points, bands at 2 k-points): 31 s on 16 vCPUs (AMD EPYC).", "HSE06+SOC single point with band energies (28 atoms, 8 k-points, bands at 2 k-points): 1.7 min on 32 vCPUs (AMD EPYC).", "Together these used 2.1 vCPU-hours."]}}